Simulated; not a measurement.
{"formula": "Sc6As2PSe3", "space_group": "C2/m", "property": "orbital make-up of the electronic states", "method": {"name": "r²SCAN, with Löwdin's projections of the states", "program": "our DFT code", "known_error": "In our tests on 61 crystals, our DFT code and VASP agreed within 0.05 eV on a centre and 1 point on a share nine times in ten, but another choice of orbitals often changes a share by 10 to 60% of itself, and typically moves a centre by 0.1 eV, or by 0.3 for an early metal's d and 0.7 for a metal's p."}, "notes": ["Our DFT code projects the states on free atoms' orbitals, made orthogonal by Löwdin's method, and our own script averages over energy, so counts and shares are approximate.", "A shell's centre is the mean energy of the middle 80% of its filled states, over all its element's atoms, and its marks are the means around their 10% and 90% points. Its count includes its share of the bonds, so a formally empty shell has one too.", "Energies are from the Fermi level, and states are counted down to −17 eV. A shell may have gaps between its marks, so its centre is a mean and needn't be a level. Weight in a distant band can pull a mark far out, and the centre too.", "Densities of states are of both spins, and are converged to about 5%, except beside narrow peaks and in dips. Those at the Fermi level are averaged over about 0.1 eV, so beside a steep edge they take in its tail.", "The rest of the states lies in shells that aren't named, such as most elements' outer s, or in no orbital, as between the atoms. Most metals' empty p shells aren't projected on, so their neighbours' counts and shares take in part of that weight.", "The d shell of Sc is wide enough to take in part of the neighbours' states, so its weight in the filled states and at the Fermi level can be too high.", "These states are calculated without spin–orbit coupling, which would split Se 4p."], "structure": {"cell": {"a": 16.838, "b": 3.836, "c": 7.736, "beta": 103.83}, "sites": [["Sc", "4i", 0.1588, 0, 0.0866], ["Sc", "4i", 0.1686, 0, 0.5745], ["Sc", "4i", 0.4978, 0, 0.7688], ["As", "4i", 0.3333, 0, 0.6673], ["P", "2a", 0, 0, 0], ["Se", "2c", 0, 0, 0.5], ["Se", "4i", 0.3323, 0, 0.1669]], "relaxed_in": "r²SCAN", "starting_structure": "a calculated one from the Alexandria database"}, "values": {"filled_shells": {"Sc 3d": {"electrons_per_atom": 1.9, "centre_eV": -3.28, "lower_mark_eV": null, "upper_mark_eV": -0.3}, "As 4s": {"electrons_per_atom": 1.6, "centre_eV": -11.66, "lower_mark_eV": -12.1, "upper_mark_eV": -10.7}, "As 4p": {"electrons_per_atom": 4.1, "centre_eV": -3.47, "lower_mark_eV": -5.4, "upper_mark_eV": -2.4}, "P 3p": {"electrons_per_atom": 4.1, "centre_eV": -3.67, "lower_mark_eV": -5.4, "upper_mark_eV": -2.7}, "Se 4p": {"electrons_per_atom": 4.8, "centre_eV": -4.77, "lower_mark_eV": -6.1, "upper_mark_eV": -3.3}}, "states_at_the_fermi_level_per_eV_per_atom": 0.39, "mean_states_per_eV_per_atom_in_ranges_from_the_fermi_level": {"−1.5 to 0 eV": 0.17, "−0.3 to 0 eV": 0.36, "0 to 0.3 eV": 0.42, "0 to 1.5 eV": 0.83}, "shares_at_the_fermi_level_percent": {"Sc 3d": 86, "Se 4p": 4, "As 4p": 3, "P 3p": 1, "the rest": 6}, "states_at_the_fermi_level_per_eV_per_atom_of_its_element": {"Sc 3d": 0.68, "As 4s": 0.004, "As 4p": 0.063, "P 3p": 0.04, "Se 4p": 0.067}}, "ground_state": {"method": "r²SCAN", "program": "our DFT code", "energy_above_hull_meV_per_atom": 8, "magnetic_order": "none"}, "notes_on_the_results": {"notes": ["Part of Sc 3d lies far down, among the s bands, which pull its lower mark down to −8.3 eV, so that isn't given as a value.", "Within 1.5 eV of the Fermi level the density of states, per eV and atom and averaged over about 0.1 eV, is highest (1.67) at the upper end of that range. Within 1.5 eV of the Fermi level it is lowest (0.017) at −1.40 eV."]}, "run_times": {"this_property": ["Our DFT code, r²SCAN single point with density of states (12 atoms, 500 k-points, 2,916-point k-mesh for the density of states): 1.8 min on 16 vCPUs (AMD EPYC)."]}}